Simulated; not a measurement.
{"material": "WSi₂N₄ on BiTeCl", "family": "stacked monolayers of unlike semiconductors", "design": {"first": "BiTeCl", "second": "WSi2N4"}, "what": "The band offsets of one monolayer on another. The barrier for an electron is the second sheet's conduction edge less the first's, and for a hole the first's valence edge less the second's. Where a sheet's two faces are of different elements, the one named last faces the other sheet. A polar sheet's free structure may be given either way up. No sheet's stability was tested. Structures are Cartesian, in Å.", "method": "The programs are VASP 6.6.1 (our patched build r9) and our DFT code, both without spin polarisation. Each free sheet is relaxed in r²SCAN+rVV10 in VASP, within its structure type, after a rough relaxation in PBEsol. Its band edges against the vacuum are from HSE06 in VASP, plus a shift by spin–orbit coupling. Its r²SCAN edges, which are given for comparison, are also VASP's, without the coupling. For BiTeCl, the spin–orbit shift is the difference between HSE06's bands with and without the coupling, in our DFT code. That sheet's bands are then interpolated onto a finer k-mesh, with the help of r²SCAN's bands with the coupling, also from our DFT code. The rise in the vacuum level across BiTeCl is from HSE06 in VASP, plus what the coupling adds to it in our DFT code's HSE06. For WSi₂N₄, the spin–orbit shift is from r²SCAN in VASP. A slightly strained common cell gives the spacing, the binding and the dipole that joining makes, which is added to the offsets. The stack is relaxed in r²SCAN+rVV10 in VASP, with no dipole correction. Its binding and dipole are from single points in r²SCAN+rVV10 in our DFT code, with a dipole correction and without spin–orbit coupling. The common cell stands for a twisted or incommensurate stack, on which the spacing and binding depend. The sheets' mixing of states and screening of each other are left out, as are excitons, and an alloy is one ordered cell. The check against measurements used only VASP, with spin–orbit shifts from r²SCAN, so the steps in our DFT code are untested against measurement.", "check_against_measurements": {"summary": "No barrier for electrons was scored against a measurement in this family. Five between dichalcogenides of Mo, W or Pt were missed by 0.07 eV on average (Baranowski 2017, Li 2021, Catanzaro 2023, Zhao 2024, Zhang 2025). The one that was found for another sheet, from MoS₂ into BN, is converted from two measurements for holes that disagree (Xing 2020, Huberich 2026), and the calculation is 1.3 eV under their mean. The barrier for holes failed its check, mostly through doubtful measurements that it missed by up to 2.8 eV, as from WSe₂ into SnS₂ (Zribi 2019). It was 0.4 to 0.5 eV too small into BN from three dichalcogenides (Ulstrup 2019, Sushko 2020, Magorrian 2022), and 0.4 too large from MoSe₂ into PbI₂ (Xiao 2020). From WS₂ into GaS it is 0.97 eV, against 0.58 for stoichiometric GaS and 0.92 for a sulphur-poor film (Lu 2021). The least change below is a guess from those misses. No binding energy was checked.", "properties": {"barrier for electrons": {"bar": "unchecked", "least_change_taken_as_resolved": "0.6 eV"}}, "failed": {"barrier for holes": "an error in a change of 1.12 eV, against a bar of 0.35 and 1.07 for predicting no change, mostly through three doubtful measurements among nine"}}, "caution": "Some of these results are doubtful; see the notes after them.", "first": {"name": "BiTeCl", "formula": "BiTeCl", "structure_type": "octahedra, like CdI₂", "edges_against_the_facing_vacuum_eV": {"r2SCAN": {"valence": -7.133, "conduction": -4.96}, "HSE06": {"valence": -7.416, "conduction": -4.944}, "HSE06_with_spin_orbit_shift": {"valence": -7.183, "conduction": -5.846}}, "edges_in_this_cell's_zone": ["Γ", "Γ"], "gap_eV": 1.337, "least_direct_gap_eV": 1.337, "vacuum_rise_from_far_to_facing_side_eV": 1.3, "before_relaxing": {"symbols": ["Cl", "Bi", "Te"], "cell": [[3.7752, 0.0, 0.0], [-1.8876, 3.269419, 0.0], [0.0, 0.0, 17.550974]], "positions": [[0.0, 2.179613, 7.0], [0.0, 0.0, 8.489593], [1.8876, 1.089806, 10.550974]]}, "relaxed": {"symbols": ["Cl", "Bi", "Te"], "cell": [[4.247868, 0.0, 0.0], [-2.123934, 3.678762, 0.0], [0.0, 0.0, 17.38931]], "positions": [[-0.0, 2.452508, 7.0], [-0.0, 0.0, 8.623537], [2.123934, 1.226254, 10.38931]]}}, "second": {"name": "WSi2N4", "formula": "WSi2N4", "structure_type": "seven planes, like MoSi₂N₄", "edges_against_the_facing_vacuum_eV": {"r2SCAN": {"valence": -5.199, "conduction": -2.913}, "HSE06": {"valence": -5.583, "conduction": -2.824}, "HSE06_with_spin_orbit_shift": {"valence": -5.598, "conduction": -2.868}}, "edges_in_this_cell's_zone": ["Γ", "K"], "gap_eV": 2.73, "least_direct_gap_eV": 2.76, "vacuum_rise_from_far_to_facing_side_eV": 0.0, "before_relaxing": {"symbols": ["N", "Si", "N", "W", "N", "Si", "N"], "cell": [[2.9484, 0.0, 0.0], [-1.4742, 2.553389, 0.0], [0.0, 0.0, 21.318539]], "positions": [[1.4742, 0.85113, 7.0], [0.0, 1.70226, 7.643982], [0.0, 1.70226, 9.463982], [0.0, 0.0, 10.659269], [0.0, 1.70226, 11.854557], [0.0, 1.70226, 13.674557], [1.4742, 0.85113, 14.318539]]}, "relaxed": {"symbols": ["N", "Si", "N", "W", "N", "Si", "N"], "cell": [[2.895136, 0.0, 0.0], [-1.447568, 2.507261, 0.0], [0.0, 0.0, 20.969224]], "positions": [[1.447568, 0.835754, 7.0], [0.0, 1.671507, 7.492922], [0.0, 1.671507, 9.227917], [0.0, -0.0, 10.484612], [0.0, 1.671507, 11.741307], [0.0, 1.671507, 13.476302], [1.447568, 0.835754, 13.969224]]}}, "alignment": "type III, with the conduction edge of BiTeCl 0.18 eV below the valence edge of WSi₂N₄", "barriers_from_first_into_second_eV": {"electron": 2.912, "hole": -1.518}, "stack": {"principal_strains": [[0.0112, 0.0112], [-0.0109, -0.0109]], "spacing_A": 3.232, "rigid_binding_meV_per_A2": 12.89, "rise_of_second_sheet_by_the_dipole_eV": -0.066, "before_relaxing": {"symbols": ["Cl", "Bi", "Te", "Cl", "Bi", "Te", "Cl", "Bi", "Te", "Cl", "Bi", "Te", "N", "Si", "N", "W", "N", "Si", "N", "N", "Si", "N", "W", "N", "Si", "N", "N", "Si", "N", "W", "N", "Si", "N", "N", "Si", "N", "W", "N", "Si", "N", "N", "Si", "N", "W", "N", "Si", "N", "N", "Si", "N", "W", "N", "Si", "N", "N", "Si", "N", "W", "N", "Si", "N", "N", "Si", "N", "W", "N", "Si", "N", "N", "Si", "N", "W", "N", "Si", "N"], "cell": [[8.591095, 0.0, 0.0], [-4.295547, 7.440107, 0.0], [0.0, 0.0, 27.490534]], "positions": [[0.0, 2.480036, 10.38931], [0.0, 0.0, 8.765773], [2.147774, 1.240018, 7.0], [-2.147773, 6.200089, 10.38931], [-2.147774, 3.720054, 8.765773], [0.0, 4.960071, 7.0], [4.295548, 2.480036, 10.38931], [4.295548, 0.0, 8.765773], [6.443321, 1.240018, 7.0], [2.147774, 6.200089, 10.38931], [2.147774, 3.720054, 8.765773], [4.295548, 4.960071, 7.0], [6.037397, 3.476714, 20.490534], [-1.121849, 4.303393, 19.997612], [-1.121849, 4.303393, 18.262617], [-2.553698, 5.130071, 17.005922], [-1.121849, 4.303393, 15.749227], [-1.121849, 4.303393, 14.014232], [6.037397, 3.476714, 13.52131], [0.31, 3.476714, 20.490534], [1.741849, 4.303393, 19.997612], [1.741849, 4.303393, 18.262617], [0.31, 5.130071, 17.005922], [1.741849, 4.303393, 15.749227], [1.741849, 4.303393, 14.014232], [0.31, 3.476714, 13.52131], [3.173699, 3.476714, 20.490534], [4.605547, 4.303393, 19.997612], [4.605547, 4.303393, 18.262617], [3.173699, 5.130071, 17.005922], [4.605547, 4.303393, 15.749227], [4.605547, 4.303393, 14.014232], [3.173699, 3.476714, 13.52131], [7.469246, 0.996678, 20.490534], [0.31, 1.823357, 19.997612], [0.31, 1.823357, 18.262617], [-1.121849, 2.650036, 17.005922], [0.31, 1.823357, 15.749227], [0.31, 1.823357, 14.014232], [7.469246, 0.996678, 13.52131], [1.74185, 0.996678, 20.490534], [3.173698, 1.823357, 19.997612], [3.173698, 1.823357, 18.262617], [1.741849, 2.650036, 17.005922], [3.173698, 1.823357, 15.749227], [3.173698, 1.823357, 14.014232], [1.74185, 0.996678, 13.52131], [4.605548, 0.996678, 20.490534], [6.037396, 1.823357, 19.997612], [6.037396, 1.823357, 18.262617], [4.605548, 2.650036, 17.005922], [6.037396, 1.823357, 15.749227], [6.037396, 1.823357, 14.014232], [4.605548, 0.996678, 13.52131], [4.605548, 5.95675, 20.490534], [-2.553698, 6.783429, 19.997612], [-2.553698, 6.783429, 18.262617], [0.31, 0.17, 17.005922], [-2.553698, 6.783429, 15.749227], [-2.553698, 6.783429, 14.014232], [4.605548, 5.95675, 13.52131], [-1.121849, 5.95675, 20.490534], [0.31, 6.783429, 19.997612], [0.31, 6.783429, 18.262617], [3.173698, 0.17, 17.005922], [0.31, 6.783429, 15.749227], [0.31, 6.783429, 14.014232], [-1.121849, 5.95675, 13.52131], [1.74185, 5.95675, 20.490534], [3.173698, 6.783429, 19.997612], [3.173698, 6.783429, 18.262617], [6.037397, 0.17, 17.005922], [3.173698, 6.783429, 15.749227], [3.173698, 6.783429, 14.014232], [1.74185, 5.95675, 13.52131]]}, "relaxed": {"symbols": ["Cl", "Bi", "Te", "Cl", "Bi", "Te", "Cl", "Bi", "Te", "Cl", "Bi", "Te", "N", "Si", "N", "W", "N", "Si", "N", "N", "Si", "N", "W", "N", "Si", "N", "N", "Si", "N", "W", "N", "Si", "N", "N", "Si", "N", "W", "N", "Si", "N", "N", "Si", "N", "W", "N", "Si", "N", "N", "Si", "N", "W", "N", "Si", "N", "N", "Si", "N", "W", "N", "Si", "N", "N", "Si", "N", "W", "N", "Si", "N", "N", "Si", "N", "W", "N", "Si", "N"], "cell": [[8.591095, 0.0, 0.0], [-4.295547, 7.440107, 0.0], [0.0, 0.0, 27.577766]], "positions": [[-0.001514, 2.474685, 10.342944], [-0.00071, -0.000479, 8.746821], [2.147706, 1.239892, 7.000257], [-2.153015, 6.201355, 10.343035], [6.441397, 3.718816, 8.744643], [-0.000544, 4.95965, 7.000476], [4.295827, 2.480008, 10.345328], [4.295075, 0.000944, 8.744015], [6.441918, 1.240218, 7.0], [2.151031, 6.201957, 10.336429], [2.148408, 3.719069, 8.744023], [4.295098, 4.958603, 7.000007], [6.038075, 3.476894, 20.577179], [-1.120598, 4.303845, 20.070378], [-1.122416, 4.303196, 18.338829], [-2.554365, 5.130107, 17.072127], [-1.122777, 4.30269, 15.80886], [-1.121363, 4.303893, 14.077033], [6.038358, 3.477605, 13.567695], [0.310701, 3.476876, 20.577766], [1.743112, 4.303817, 20.070541], [1.741767, 4.303135, 18.339216], [0.30952, 5.129859, 17.074125], [1.742136, 4.30229, 15.811469], [1.741568, 4.303767, 14.080933], [0.310762, 3.479374, 13.579589], [3.174482, 3.476883, 20.577544], [4.606771, 4.303792, 20.070116], [4.605371, 4.303178, 18.338447], [3.173877, 5.129976, 17.07297], [4.605695, 4.303119, 15.805431], [4.605227, 4.303751, 14.072207], [3.171499, 3.478263, 13.572848], [7.469955, 0.996917, 20.577192], [0.311191, 1.823901, 20.06996], [0.30959, 1.823266, 18.338355], [-1.122191, 2.649672, 17.07219], [0.309889, 1.822562, 15.805438], [0.309927, 1.823772, 14.071532], [7.468558, 0.995862, 13.569621], [1.742558, 0.996894, 20.57701], [3.175004, 1.82384, 20.070149], [3.173532, 1.823417, 18.338455], [1.741539, 2.649362, 17.072636], [3.173362, 1.823102, 15.805438], [3.17368, 1.823439, 14.071912], [1.741897, 0.99702, 13.567333], [4.606269, 0.996939, 20.577533], [6.038585, 1.823798, 20.070114], [6.03699, 1.823512, 18.338393], [4.605115, 2.649958, 17.07156], [6.037304, 1.823527, 15.805419], [6.037298, 1.823321, 14.07218], [4.605486, 0.994315, 13.572754], [4.606292, 5.956931, 20.577179], [-2.552438, 6.783823, 20.069977], [-2.554116, 6.783386, 18.338339], [0.309901, 0.170024, 17.072219], [-2.554378, 6.783626, 15.805425], [-2.553491, 6.783394, 14.071467], [4.604205, 5.957043, 13.569626], [-1.121176, 5.956949, 20.577759], [0.311243, 6.783895, 20.070542], [0.309623, 6.783675, 18.339194], [3.172822, 0.17018, 17.072605], [0.309339, 6.78408, 15.811499], [0.309993, 6.783172, 14.080818], [-1.119461, 5.956387, 13.579553], [1.742603, 5.956949, 20.577721], [3.174916, 6.78386, 20.0702], [3.173608, 6.783511, 18.338737], [6.037379, 0.17023, 17.072976], [3.174577, 6.78386, 15.808037], [3.173309, 6.783539, 14.075692], [1.740253, 5.955917, 13.588284]]}}, "notes_on_the_results": {"warnings": ["Whatever its alignment is said to be, the junction has next to no gap, by HSE06's or r²SCAN's edges or at the k-points of the strained stack. Electrons can then cross between the sheets, which the stack's coarse k-mesh counts badly, so the dipole, the barriers and the type of alignment are unreliable.", "WSi₂N₄ isn't polar when free, but distorts in the stack. By our DFT code's single point on that sheet alone, the vacuum level then rises by 0.08 eV across it (6% of the smaller gap), from the first sheet's side to the second's. The dipole and the barriers leave that step out. It may be an artefact of relaxing a polar stack with no dipole correction."]}, "run_times": ["HSE06 bands of a free sheet in our DFT code, on 12×12 k-points (3 atoms): 20 s on 16 vCPUs (Intel Xeon).", "HSE06 bands of a free sheet with spin–orbit coupling in our DFT code, on 12×12 k-points (3 atoms): 348 s on 16 vCPUs (Intel Xeon).", "r²SCAN bands of a free sheet with spin–orbit coupling in our DFT code, on 24×24 k-points (3 atoms): 67 s on 16 vCPUs (AMD EPYC).", "single point in r²SCAN+rVV10, in our DFT code, 3 runs (12 to 75 atoms): 15 to 61 s each on 8 vCPUs (AMD EPYC, Intel Xeon)."]}